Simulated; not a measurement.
{"formula": "CsPrSiO4", "space_group": "P2_1/m", "property": "Bader charges", "method": {"name": "r²SCAN, with Bader's analysis of the density", "program": "our DFT code", "known_error": "In our tests on ten compounds of lanthanides with 4f in the core, our DFT code's charge on the lanthanide was 0.03 to 0.08 e higher than VASP's, and no other element's differed by more."}, "notes": ["A Bader charge is not an oxidation state: in a salt it's usually smaller, and in an alloy it also counts how the atoms share the space.", "Our own script averages the atoms' charges, and gives any maximum of the density on a bond between two like atoms of a non-metal or metalloid to those atoms.", "The remaining notes are on the crystal's structure and ground state.", "Pr is calculated as trivalent, with its 4f electrons held in the core, so their moment and levels are left out. Its PAW file is pslibrary's, regenerated with an added f projector that was set by agreement with VASP.", "Pr's filled 4f level can really lie above the anions' bands, and narrow the gap greatly.", "The gap in r²SCAN is usually too narrow, unless a real 4f level lies inside it."], "structure": {"cell": {"a": 5.843, "b": 5.709, "c": 8.055, "beta": 107.15}, "sites": [["Cs", "2e", 0.2082, 0.25, 0.4323], ["Pr", "2e", 0.2689, 0.25, 0.952], ["Si", "2e", 0.7282, 0.25, 0.843], ["O", "2e", 0.898, 0.25, 0.7161], ["O", "2e", 0.9056, 0.25, 0.0436], ["O", "4f", 0.4528, 0.5248, 0.1779]], "relaxed_in": "r²SCAN", "starting_structure": "a calculated one from the Alexandria database"}, "values": {"mean_charges_e": {"Cs": 0.88, "Pr": 2.24, "Si": 3.28, "O": -1.6}, "mean_basin_volumes_Å3": {"Cs": 36.4, "Pr": 17.7, "Si": 2.8, "O": 17.4}}, "ground_state": {"method": "r²SCAN", "program": "our DFT code", "energy_above_hull_meV_per_atom": 15, "magnetic_order_without_4f_moments": "none"}, "run_times": {"this_property": ["Our DFT code, r²SCAN single point with Bader charges (14 atoms, 160 k-points): 46 s on 4 vCPUs (Intel Xeon)."]}}